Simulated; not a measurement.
{"formula": "Fr3Lu(PO4)2", "space_group": "P-3m1", "property": "point defect", "of": {"defect": "interstitial Lu"}, "method": {"name": "r²SCAN supercell at one k-point, searched from several starting structures in PBEsol, corrected for its size, and set against HSE06's band edges", "program": "VASP 6.6.1, with our DFT code for the band edges and the permittivity, and pydefect 0.10.1 for the correction", "known_error": "This sort of defect wasn't checked systematically, but donors' levels deeper than 0.1 eV were 0.4 eV from measured ones on average, and anion vacancies' 0.6 eV; formation energies were 0.5 eV off for Schottky and Frenkel pairs, nearly all in halides, and a like calculation of neutral oxygen vacancies was 0.8 eV off."}, "notes": ["Charges from +3 to −1 were calculated, in a supercell of 56 atoms whose images lie 10.5 Å apart. There, at one mean-value k-point, away from Γ, VASP relaxed 13 defect structures with PBEsol, and then, with r²SCAN, the best at each charge that the defect held. A relaxation stops, often at its first step in the second functional, once it is predicted to gain under 4 meV more in the first or 8 meV in the second, and that gain is counted. One that runs out of steps may have up to 50 meV left. The size correction (after Kumagai and Oba) uses a static permittivity of 9.5 to 11.4 by axis.", "Each charge's spin was chosen at a k-point that splits degenerate levels, and in PBEsol unless another came close there, so a higher one may be the true one. Only its likeliest places were calculated, so a lower one may have been missed. Only the nearest neighbours are listed, so longer bonds may be left out.", "The remaining notes are on the crystal's structure and ground state.", "Nearly all the compounds of Fr from which the hull is built are copies of like elements' compounds, so a missing competing phase is likelier than usual.", "The gap in r²SCAN is typically 20 to 30% too narrow, by our tests."], "caution": "Some of these results are doubtful; see the notes after them.", "values": {"stable_charges": null, "transition_levels": null, "formation_energy_with_fermi_level_at_valence_band_top_eV": null, "formation_energy_with_fermi_level_in_mid_gap_eV": null}, "structure": {"cell": {"a": 5.768, "c": 8.76}, "sites": [["Fr", "1a", 0, 0, 0], ["Fr", "2d", "1/3", "2/3", 0.2264], ["Lu", "1b", 0, 0, 0.5], ["P", "2d", "1/3", "2/3", 0.6967], ["O", "2d", "1/3", "2/3", 0.8714], ["O", "6i", 0.1865, 0.8135, 0.6382]], "relaxed_in": "r²SCAN", "starting_structure": "a guess, made by putting other elements into a known structure and scaling its cell"}, "ground_state": {"method": "r²SCAN", "program": "our DFT code", "energy_above_hull_meV_per_atom": 0, "magnetic_order": "none"}, "notes_on_the_results": {"notes": ["The band edges are HSE06's, by our DFT code, 6.1 eV apart. Aligned by the mean electrostatic potential, HSE06's valence-band top lies 0.81 eV below r²SCAN's, and its conduction-band bottom 0.09 eV above r²SCAN's, whose gap is 5.17 eV with the supercell's settings. These values leave out spin–orbit coupling, which hardly changes the ground state's gap. Unless it is said below, a deep level stays put while those edges move, so its depth changes by that edge's shift.", "The defect's levels aren't settled, since at a charge of −1 the whole cell rearranged. Started from the same rearrangement, the perfect supercell gains nothing that matters in PBEsol, so the rearrangement is the defect's own, and reaches too far for this cell.", "The study goes on without counting those runs of the defect, so none of the numbers below is settled. As the Fermi level rises through the gap, the defect's charge goes from +3 to +1, then 0. (+3/+1) lies 4.62 eV above the valence-band top and 1.46 eV below the conduction-band bottom. It takes more than one electron at once, but there the charge +2 lies 0.07 eV higher, so near that a negative U isn't shown. (+1/0) lies 4.77 eV above the valence-band top and 1.31 eV below the conduction-band bottom.", "At a charge of +3, it has 7 O at 2.28 to 2.43 Å and 1 P at 2.58 Å, and one Fr atom has moved 1.1 Å away from it. At a charge of +1, it has 4 O at 1.89 to 2.23 Å, and one P atom has moved 1.2 Å away from it. At a charge of 0, with one unpaired electron and 67% of the atoms' spin on one Lu, it has 2 O at 1.91 to 2.30 Å, and one O atom has moved 1.4 Å away from it.", "Formation energy, not settled: 3.08 eV with the Fermi level in mid-gap (−6.04 eV at the valence-band top and 7.97 eV at the conduction-band bottom), under the conditions of growth that favour the defect most, with a chemical potential, counted from the element at 0 K, of −3.80 eV for Lu, in equilibrium with solid Fr₃PO₄ (structure by analogy), solid Lu₂O₃ from the Materials Project and solid Fr₂P₃ (structure by analogy). Under the conditions that favour it least, it costs 5.09 eV more. Where the energy is below zero, the defect would form until it had moved the Fermi level.", "At a charge of +1 the defect can capture a hole from the valence-band top, which frees 4.55 eV. Its luminescence isn't settled, since its levels aren't, so these numbers are only for information. The atoms then rearrange, by 54.1 amu^½ Å in mass-weighted distance, and give 4.00 eV to phonons, so the emission peaks at 0.55 eV. Of that relaxation, 0.30 eV is the correction for the cell's size, mostly for the ions' polarisation beyond it. The motion and its forces are only those within the cell. An atom moves by 1.5 Å or more, so that distance is too long if a like site lies nearer. By the forces that set off that motion, the phonons' mean energy is 27 meV, and so the Huang–Rhys factor is 148. That makes the band 0.77 eV wide at half its height in the cold, and 1.12 eV at 300 K. The two states' parabolas cross 0.02 eV up, which is the classical barrier to capture without light. Any error in HSE06's gap passes into these energies. This capture is at the level (+2/+1), 4.55 eV above the valence-band top and 1.53 eV below the conduction-band bottom. That isn't among the levels above, since the state at a charge of +2 misses being stable by 0.07 eV where it comes nearest. In that state, with one unpaired electron and 68% of the atoms' spin on one Lu, it has 7 O at 2.26 to 2.52 Å and 1 P at 2.62 Å, and one Fr atom has moved 0.9 Å away from it.", "At a charge of +1 and −1 at least one starting structure didn't settle, or rearranged the whole cell, and is left out.", "These further numbers aren't settled. Another state at a charge of −1 isn't counted, since the whole cell rearranged. If it is counted, then by r²SCAN's own states, at +3, +2, +1, 0 and −1, (0/−1) lies 0.29 eV below the conduction-band bottom."]}, "run_times": {"this_property": ["Our DFT code, r²SCAN single point (14 atoms, 48 k-points): 12 s on 4 vCPUs (Intel Xeon).", "Our DFT code, HSE06 single point with band energies (14 atoms, 36 k-points, bands at 2 k-points): 2.6 min on 16 vCPUs (Intel Xeon).", "Our DFT code, r²SCAN single point with band energies (14 atoms, 100 k-points, bands at 4 k-points): 16 s on 4 vCPUs (Intel Xeon).", "Our DFT code, r²SCAN DFPT Γ-point phonons, permittivity and Born charges with their ground state (14 atoms, 48 k-points, 4×4×4 k-mesh for the field's response in a reduced basis): 3.2 min on 16 vCPUs (AMD EPYC).", "pydefect, finite-size charge corrections, 19 runs: 2 to 3 s each on 4 vCPUs, summing to 40 s.", "Its runs, timed or not, include those on the perfect crystal, and any on an element, but not those behind its hull of competing phases."]}}